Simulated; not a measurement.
{"formula": "Cu3Au4Al2", "space_group": "C2/m", "property": "electric field gradients and quadrupole couplings", "method": {"name": "r²SCAN", "program": "dft", "known_error": "These runs use's own PAW data, which differ from the ground state's."}, "notes": ["The gradients are for atoms at rest. Vzz is the tensor's principal value of largest size. A coupling is the size of eQVzz/h, for the isotope's tabulated quadrupole moment Q (Stone, IAEA, INDC(NDS)-0833, 2021). A site's number counts its element's sites in the structure's order.", "Spin–orbit coupling is left out, which can move the gradients at and beside Au. In our tests it moved some heavy elements' by next to nothing, and Bi's in Bi₂Se₃ by over half."], "caution": "Some of these results are doubtful; see the notes after them.", "values": {"sites": {"Cu1": {"Vzz_1e21_V_per_m2": -2.31, "asymmetry": 0.38, "isotope": "63Cu", "quadrupole_coupling_size_MHz": 12.3, "highest_NQR_line_MHz": 6.3}, "Cu2": {"Vzz_1e21_V_per_m2": 1.99, "asymmetry": 0.41, "isotope": "63Cu", "quadrupole_coupling_size_MHz": 10.6, "highest_NQR_line_MHz": 5.44}, "Au1": {"Vzz_1e21_V_per_m2": -7.46, "asymmetry": 0.18, "Vzz_axis": "at 63° to its shortest bond (to Al)", "isotope": "197Au", "quadrupole_coupling_size_MHz": 98.6, "highest_NQR_line_MHz": 49.6}, "Au2": {"Vzz_1e21_V_per_m2": -2.68, "asymmetry": 0.59, "Vzz_axis": "along b", "isotope": "197Au", "quadrupole_coupling_size_MHz": 35.5, "highest_NQR_line_MHz": 18.7}, "Al": {"Vzz_1e21_V_per_m2": -0.71, "asymmetry": 0.16, "isotope": "27Al", "quadrupole_coupling_size_MHz": 2.52, "highest_NQR_line_MHz": 0.753}}}, "structure": {"cell": {"a": 12.136, "b": 3.89, "c": 6.024, "beta": 109.4}, "sites": [["Cu", "2a", 0, 0, 0], ["Cu", "4i", 0.1075, 0, 0.6658], ["Au", "4i", 0.2275, 0, 0.2956], ["Au", "4i", 0.4496, 0, 0.6789], ["Al", "4i", 0.3445, 0, 0.007]], "relaxed_in": "r²SCAN", "starting_structure": "a calculated one from the Alexandria database"}, "ground_state": {"method": "r²SCAN", "program": "dft", "energy_above_hull_meV_per_atom": 23, "magnetic_order": "none"}, "notes_on_the_results": {"notes": ["At Au2, a coarser mesh of k-points changes the gradient by 11%.", "By Löwdin's projections in the DFT code, Au1's d orbitals hold 9.66 electrons, and dxy + dx²−y² − (dxz + dyz)/2 − dz² is −0.03, with z along the axis of Vzz; Au2's d orbitals hold 9.69 electrons, and dxy + dx²−y² − (dxz + dyz)/2 − dz² is −0.04, with z along the axis of Vzz. These counts move charge from anions to cations, so they compare only between sites with like neighbours, and to about 0.03 electron. A positive imbalance makes Vzz more positive, but uneven p orbitals, which aren't counted, often outweigh it.", "The gradient at Au1 and Au2 is less sure than the known error says. Those of linear gold(I) were 11 to 38% too small, and those of square-planar gold(III) up to 1.9 mm/s off, most of all where the measured one is near zero.", "At Cu1, Cu2 and Al, a coarser mesh of k-points may change the gradient by up to a quarter, or by 0.04 × 10²¹ V/m² where it is small.", "The remaining notes are on the crystal's structure and ground state.", "Another structure of this formula, one from Alexandria in space group C2/m too but with its atoms arranged differently, lies 5 meV per atom below the crystal."]}, "run_times": {"this_property": ["r²SCAN single point with electric field gradients (9 atoms, 3,087 k-points): 79 s on 16 vCPUs (Intel Xeon).", "r²SCAN single point with electric field gradients on a coarser k-mesh as a check (9 atoms, 1,617 k-points): 2.7 min on 4 vCPUs (Intel Xeon).", "r²SCAN single point (9 atoms, 800 k-points): 15 s on 16 vCPUs (AMD EPYC).", "Together these used 36 vCPU-minutes."]}}